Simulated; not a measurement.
{"material": "amorphous Zr₀.₇La₀.₃O₁.₈₅ on In₂AsP", "family": "amorphous insulators on silicon, germanium and other cubic channels", "design": {"channel": "In2AsP", "host": "Zr", "guest": "La", "share": 0.3, "nitrogen": 0}, "what": "one cell of amorphous Zr₀.₇La₀.₃O₁.₈₅", "formula": "La10Zr24O63", "method": "Quenched from the melt with the learned potential PET-MAD, which also gave the vibrations, and relaxed with its cell in r²SCAN (our DFT code). The gap with vibrations is from one snapshot, so its difference from the gap at rest is noisy. A gap is at Γ. It passes over one filled level for every 20 anions, and up to as many empty ones that are spread over fewer than ten atoms. The optical permittivity is from r²SCAN in VASP.", "check_against_measurements": {"summary": "This method failed its check, against internal photoemission from one group on 12 channels and photoemission from seven groups on silicon. Between channels, a change in the insulator's conduction edge over the channel's valence edge was 0.68 eV off (root mean square), where 0.5 was allowed and predicting no change gives 0.70. A change of insulator was 0.69 eV off for electrons, against 0.64, and 0.87 for holes, against 0.92. Without silica, both were about twice as far off as predicting no change. Against internal photoemission, the conduction edges of insulators other than silica lay 0.5 eV too low on silicon, on average, and 0.5 eV too high on germanium. Barriers for holes were 0.7 eV too high on average, and Al₂O₃'s and HfO₂'s on silicon 0.9 to 2.3 eV too high. Nine of the alloy channels weren't compared, SiGe among them. The channel's gap, which the barrier for electrons subtracts, is unchecked, as are the density, the permittivity and the bonds.", "properties": {}}, "caveats": ["By our own rule, a cell is partly crystallised if its cations' strongest Bragg peak is over half a perfect crystal's. Glassy ones have 0.15 to 0.4 of it, and some lie between.", "The hybrid's gaps of these glasses can miss those of real films by about 2 eV either way. Silica's is 9.9 eV against a measured 8.9 (Afanas'ev and Stesmans, 2000)."], "quench_ps": 13.8, "partly_crystallised": false, "density_g_cm3": 5.699, "optical_permittivity_zz": 4.581, "gap_ev": {"r2scan": 4.104, "hse06": 5.182, "dielectric_dependent_pbe0": 5.647, "dielectric_dependent_pbe0_with_vibrations": 5.363}, "cations": {"La": {"anions_around": 7.5, "median_bond_angstrom": 2.487}, "Zr": {"anions_around": 6.292, "median_bond_angstrom": 2.133}}, "largest_force_left_ev_angstrom": 0.061, "structure_from_learned_potential": {"lattice_angstrom": [[11.005, 0.0, 0.0], [0.0, 11.005, 0.0], [0.0, 0.0, 11.005]], "sites_fractional": [["Zr", 0.6818, 0.7008, 0.9781], ["O", 0.6564, 0.298, 0.2257], ["Zr", 0.2393, 0.6362, 0.6461], ["O", 0.4111, 0.7323, 0.6514], ["O", 0.6295, 0.7594, 0.4471], ["O", 0.6547, 0.8146, 0.1318], ["La", 0.4873, 0.9631, 0.1182], ["La", 0.4122, 0.8234, 0.4472], ["Zr", 0.0019, 0.0915, 0.8589], ["Zr", 0.0987, 0.3337, 0.6335], ["Zr", 0.6358, 0.6731, 0.2706], ["Zr", 0.4774, 0.0862, 0.6077], ["Zr", 0.9623, 0.6002, 0.1424], ["O", 0.2538, 0.4417, 0.7183], ["O", 0.3155, 0.3687, 0.2817], ["O", 0.7771, 0.991, 0.3524], ["O", 0.755, 0.36, 0.7477], ["O", 0.9769, 0.9587, 0.9849], ["La", 0.8358, 0.9203, 0.1433], ["O", 0.5935, 0.5101, 0.3311], ["O", 0.4392, 0.3803, 0.9251], ["O", 0.5463, 0.7011, 0.8511], ["O", 0.1001, 0.7401, 0.1588], ["O", 0.6033, 0.5893, 0.0976], ["Zr", 0.2907, 0.7158, 0.1647], ["O", 0.6879, 0.3811, 0.9703], ["Zr", 0.9388, 0.6374, 0.557], ["O", 0.2694, 0.8925, 0.2785], ["O", 0.8725, 0.4255, 0.1093], ["Zr", 0.7285, 0.9077, 0.5228], ["O", 0.9046, 0.2382, 0.9714], ["O", 0.1546, 0.1589, 0.2735], ["O", 0.849, 0.0444, 0.557], ["O", 0.6812, 0.0756, 0.1519], ["O", 0.1942, 0.366, 0.9661], ["Zr", 0.405, 0.8151, 0.8288], ["O", 0.0771, 0.9936, 0.4802], ["O", 0.3392, 0.0886, 0.0612], ["O", 0.0909, 0.5041, 0.5308], ["O", 0.7825, 0.5991, 0.8472], ["Zr", 0.5931, 0.3145, 0.8184], ["O", 0.6321, 0.1621, 0.9329], ["O", 0.3502, 0.9752, 0.7234], ["O", 0.476, 0.2429, 0.4834], ["La", 0.1612, 0.9841, 0.1119], ["O", 0.8626, 0.725, 0.0491], ["O", 0.7377, 0.2358, 0.4581], ["La", 0.9605, 0.764, 0.8584], ["O", 0.7572, 0.8679, 0.8951], ["O", 0.5151, 0.9451, 0.9061], ["Zr", 0.3118, 0.19, 0.3594], ["O", 0.6339, 0.1646, 0.6886], ["O", 0.5674, 0.0068, 0.4582], ["O", 0.326, 0.5592, 0.0814], ["O", 0.072, 0.9358, 0.7664], ["O", 0.9726, 0.2508, 0.5209], ["O", 0.1232, 0.1439, 0.9816], ["Zr", 0.9413, 0.0944, 0.3914], ["O", 0.0058, 0.9551, 0.2703], ["O", 0.8378, 0.101, 0.7806], ["O", 0.8031, 0.5227, 0.5384], ["O", 0.3211, 0.0537, 0.5008], ["Zr", 0.8681, 0.4344, 0.9006], ["O", 0.5331, 0.4504, 0.6901], ["Zr", 0.7516, 0.2366, 0.0749], ["Zr", 0.6722, 0.0103, 0.826], ["Zr", 0.2059, 0.4852, 0.379], ["O", 0.0047, 0.5523, 0.9626], ["La", 0.0636, 0.3006, 0.1272], ["Zr", 0.1129, 0.8345, 0.3721], ["O", 0.2374, 0.31, 0.498], ["La", 0.7974, 0.4176, 0.3432], ["O", 0.061, 0.4783, 0.2628], ["La", 0.4942, 0.4208, 0.1559], ["O", 0.8186, 0.7695, 0.6225], ["La", 0.6388, 0.6296, 0.658], ["O", 0.8148, 0.6211, 0.2623], ["O", 0.3258, 0.8278, 0.0177], ["Zr", 0.8122, 0.2211, 0.6319], ["O", 0.0571, 0.6645, 0.6967], ["O", 0.6058, 0.9307, 0.6684], ["O", 0.3427, 0.5379, 0.5148], ["O", 0.2329, 0.6631, 0.3436], ["O", 0.4614, 0.1281, 0.271], ["O", 0.8894, 0.1982, 0.2402], ["Zr", 0.4019, 0.376, 0.5882], ["O", 0.4196, 0.2339, 0.7165], ["O", 0.9771, 0.7251, 0.4093], ["O", 0.98, 0.358, 0.7621], ["Zr", 0.6381, 0.1367, 0.3328], ["Zr", 0.295, 0.4939, 0.9096], ["La", 0.3076, 0.1892, 0.8932], ["O", 0.2712, 0.6685, 0.8287], ["O", 0.4552, 0.7455, 0.253], ["O", 0.2074, 0.8082, 0.5457], ["O", 0.1403, 0.1608, 0.7172], ["Zr", 0.1808, 0.9891, 0.631]]}, "structure_after_r2scan": {"lattice_angstrom": [[11.136, 0.083, 0.115], [0.083, 10.99, -0.023], [0.115, -0.023, 10.921]], "sites_fractional": [["Zr", 0.6831, 0.7032, 0.9768], ["O", 0.6562, 0.2966, 0.225], ["Zr", 0.2409, 0.6378, 0.6481], ["O", 0.4116, 0.7321, 0.6504], ["O", 0.6292, 0.7582, 0.4483], ["O", 0.6542, 0.8158, 0.1349], ["La", 0.4862, 0.9647, 0.1181], ["La", 0.4136, 0.8258, 0.4482], ["Zr", 0.0005, 0.0915, 0.8589], ["Zr", 0.0963, 0.3338, 0.6318], ["Zr", 0.6364, 0.6731, 0.2711], ["Zr", 0.4766, 0.0874, 0.6087], ["Zr", 0.9649, 0.6016, 0.1412], ["O", 0.2539, 0.4437, 0.7192], ["O", 0.3178, 0.3658, 0.2793], ["O", 0.7782, 0.9909, 0.3524], ["O", 0.7572, 0.3565, 0.75], ["O", 0.9735, 0.9599, 0.9854], ["La", 0.8358, 0.917, 0.1467], ["O", 0.5946, 0.5103, 0.3318], ["O", 0.4376, 0.3811, 0.9253], ["O", 0.5483, 0.7045, 0.8517], ["O", 0.1034, 0.7385, 0.1527], ["O", 0.6056, 0.591, 0.0968], ["Zr", 0.2923, 0.7161, 0.1655], ["O", 0.685, 0.3807, 0.9734], ["Zr", 0.9398, 0.6354, 0.5549], ["O", 0.2667, 0.8915, 0.2774], ["O", 0.8751, 0.429, 0.1073], ["Zr", 0.7286, 0.9058, 0.5212], ["O", 0.9039, 0.2387, 0.9701], ["O", 0.1513, 0.1591, 0.2801], ["O", 0.8477, 0.041, 0.557], ["O", 0.6833, 0.0741, 0.1503], ["O", 0.194, 0.3669, 0.9723], ["Zr", 0.4063, 0.8162, 0.829], ["O", 0.0779, 0.9943, 0.4831], ["O", 0.3344, 0.0912, 0.0672], ["O", 0.0868, 0.4991, 0.5269], ["O", 0.7821, 0.5985, 0.8463], ["Zr", 0.593, 0.3163, 0.8189], ["O", 0.6295, 0.1636, 0.9343], ["O", 0.3501, 0.9771, 0.7249], ["O", 0.4749, 0.2403, 0.4834], ["La", 0.1595, 0.9801, 0.1088], ["O", 0.8611, 0.7245, 0.0494], ["O", 0.7359, 0.2342, 0.4579], ["La", 0.9591, 0.7654, 0.8555], ["O", 0.7562, 0.8685, 0.8957], ["O", 0.5135, 0.9493, 0.9042], ["Zr", 0.3107, 0.1883, 0.3571], ["O", 0.6325, 0.1645, 0.69], ["O", 0.5692, 0.0052, 0.4579], ["O", 0.3297, 0.5593, 0.082], ["O", 0.0755, 0.9355, 0.7679], ["O", 0.9698, 0.2493, 0.5249], ["O", 0.121, 0.1418, 0.9805], ["Zr", 0.943, 0.0938, 0.3918], ["O", 0.0071, 0.9529, 0.2717], ["O", 0.8373, 0.0997, 0.7822], ["O", 0.8051, 0.5225, 0.5369], ["O", 0.3235, 0.0525, 0.5007], ["Zr", 0.8691, 0.4365, 0.9023], ["O", 0.5351, 0.4478, 0.6849], ["Zr", 0.7494, 0.2343, 0.0714], ["Zr", 0.6716, 0.0108, 0.8261], ["Zr", 0.2054, 0.4834, 0.3768], ["O", 0.0041, 0.557, 0.9592], ["La", 0.0601, 0.297, 0.1305], ["Zr", 0.1144, 0.8351, 0.3752], ["O", 0.2391, 0.3097, 0.4979], ["La", 0.795, 0.4164, 0.3421], ["O", 0.0636, 0.4784, 0.2592], ["La", 0.4971, 0.4229, 0.1528], ["O", 0.8179, 0.7675, 0.6216], ["La", 0.6407, 0.628, 0.655], ["O", 0.8143, 0.6221, 0.263], ["O", 0.3277, 0.8295, 0.0172], ["Zr", 0.8078, 0.2171, 0.6309], ["O", 0.0592, 0.6677, 0.691], ["O", 0.6077, 0.9316, 0.6687], ["O", 0.3391, 0.5374, 0.5128], ["O", 0.2306, 0.6615, 0.3416], ["O", 0.4639, 0.1249, 0.2721], ["O", 0.8895, 0.1982, 0.2424], ["Zr", 0.4008, 0.3767, 0.5886], ["O", 0.4189, 0.2346, 0.7175], ["O", 0.9802, 0.7245, 0.4078], ["O", 0.9847, 0.3702, 0.7656], ["Zr", 0.6386, 0.1358, 0.333], ["Zr", 0.2923, 0.4941, 0.9117], ["La", 0.3051, 0.19, 0.8958], ["O", 0.2724, 0.6694, 0.8299], ["O", 0.4548, 0.7447, 0.2534], ["O", 0.2108, 0.8097, 0.5457], ["O", 0.1368, 0.1614, 0.7169], ["Zr", 0.1832, 0.9903, 0.6311]]}, "run_times": ["r²SCAN and HSE06 on the channel's crystal in our DFT code (8 atoms): 118 s on 16 vCPUs (AMD EPYC).", "melt, quench and vibrations of the glass with PET-MAD, 6 runs (97 atoms): 1,274 to 2,112 s each on 4 vCPUs (AMD EPYC, Intel Xeon).", "r²SCAN relaxation of the glass in our DFT code, 6 runs (97 atoms): 145 to 419 s each on 16 vCPUs (AMD EPYC).", "levels of the glass in our DFT code, once with HSE06 and twice with dielectric-dependent PBE0, 6 runs (97 atoms): 240 to 477 s each on 16 vCPUs (AMD EPYC, Intel Xeon).", "melt and quench of the insulator on the channel with PET-MAD, 10 runs (234 atoms): 1,081 to 1,976 s each on 16 vCPUs (AMD EPYC).", "r²SCAN relaxation of the stack in our DFT code, 10 runs (234 atoms): 307 to 572 s each on 16 vCPUs (AMD EPYC, Intel Xeon)."]}